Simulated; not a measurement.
{"formula": "Sc3Co4Al", "space_group": "Pmmm", "property": "altermagnetism and spin splitting", "method": {"name": "r²SCAN", "program": "dft", "known_error": "Its classing of a given order agreed with a second analysis for all 137 antiferromagnets in our tests, so it is as sure as the calculated order and structure."}, "notes": ["The remaining notes are on the crystal's structure and ground state.", "r²SCAN puts the magnetic metals Cr, Fe and Co too low in energy beside many of their compounds, so one that has been made can seem unstable, most of all where that element is among its competing phases.", "r²SCAN can give a metal moments that are too large, or that the real one lacks, and can choose the wrong order."], "caution": "The crystal's structure or ground state is in some doubt; see the notes after the results.", "values": {"is_altermagnet": false, "largest_spin_moment_within_a_sphere_μB": 1.12}, "structure": {"cell": {"a": 3.028, "b": 4.347, "c": 8.746}, "sites": [["Sc", "1a", 0, 0, 0], ["Sc", "2r", 0, 0.5, 0.2582], ["Co", "1f", 0.5, 0.5, 0], ["Co", "1h", 0.5, 0.5, 0.5], ["Co", "2s", 0.5, 0, 0.2646], ["Al", "1c", 0, 0, 0.5]], "relaxed_in": "r²SCAN", "starting_structure": "a calculated one from the Alexandria database"}, "ground_state": {"method": "r²SCAN", "program": "dft", "energy_above_hull_meV_per_atom": 49, "magnetic_order": "antiferromagnetic"}, "notes_on_the_results": {"notes": ["In the calculated order, spins are parallel out to 2.99 Å, and opposed in all of the Co1–Co1 pairs at 3.03 Å and in all of the Co2–Co2 pairs at 3.03 Å. An element's sites are numbered as they come in the structure. The real crystal's pattern can be another.", "It isn't an altermagnet, since a translation takes one spin's atoms to the other's, which makes the two spins' bands the same at every k-point. None of the orders that were searched is one.", "The remaining notes are on the crystal's structure and ground state.", "Against the structure on which the magnetic orders were first compared, the lowest one's relaxation strains the crystal by up to 2.9%."]}}